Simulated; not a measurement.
{"material": "amorphous SiO₂/largely crystalline HfO₂ with an oxide layer of Po, at 10.9×10¹⁴ cations/cm²", "family": "thinner and thicker dipole layers between amorphous silica and largely crystalline hafnia", "design": {"dopant": "Po", "codopant": null, "share": 50, "cations": 12}, "added_cations_1e14_per_cm2": {"Po": 10.88}, "method": "Learned potentials made this structure. NEP89 quenched the two films, and PET-MAD relaxed them, and then, with every mass set to 25 u, melted the middle of the stack at 5000 K, held it at 3200 K for 4.5 ps, cooled it to 1400 K in 9 ps and then to 100 K, and relaxed it. r²SCAN at 500 eV (PAW, Γ point, dipole correction) then relaxed it for up to 12 steps, towards 0.12 eV/Å. Atoms tagged 0 stayed where the potentials put them, and those tagged 2 moved as one body. The undoped stacks' and crystalline oxides' values were calculated beforehand in the DFT code, with the same PAW files. A threshold shift is the vacuum step of a blank, which is the same stack with a layer of HfO₂, less this stack's. The blank's layer has as many cations as this one. What HSE06 adds to the blank is taken from a blank with eight. No cell was tested for whether bonds still join the silica to the hafnia.", "check_against_measurements": "At this dose the method failed its check. With La, Al and Y, mean shifts from the blank were 0.37 V off, where predicting no shift gives 0.29, though the three came out in the measured order. From the stack with no layer, which wasn't the check's zero, they were 0.20 V off. The measured values were interpolated or scaled from other doses, and the other elements and quantities are unchecked at this one. No measured shift was compared for Po.", "limits": "There is no silicon channel, gate metal or fixed charge, and the layer was put at the interface by hand. The potentials have no explicit long-range electrostatics. PET-MAD's energies favour large dipoles more than r²SCAN's do, so it probably exaggerates differences between layers. The slab's free faces can set its gap. The melt's height is fixed by an assumed volume for each oxide, which the added thickness mostly repeats.", "note": "This is one small glass. Its step scatters from glass to glass by 0.6 to 1.2 V, depending on the layer, so only the mean of many is a prediction. A state's shares are as the DFT code divides it among the atoms, and another division would give other shares.", "zero_of_the_shifts": "The blank only adds HfO₂ to HfO₂, which should shift nothing, yet its vacuum step lies 0.41 ± 0.05 V from that of the stack with no layer, for an unknown cause. So the zero of these shifts is unsure by about that much, and those from the blank were mostly more negative than the measured ones.", "threshold_shift_of_all_cells_V": {"mean": -0.994, "standard_error": 0.062, "cells": 125, "mean_from_the_stack_with_no_layer": -0.578}, "r2SCAN": {"vacuum_step_hafnia_less_silica_eV": -0.267, "slab_gap_eV": 2.74, "highest_filled_state_shares": {"O": 0.83, "Si": 0.0, "Hf": 0.05, "Po": 0.12}, "lowest_empty_state_shares": {"O": 0.47, "Si": 0.05, "Hf": 0.0, "Po": 0.48}, "threshold_shift_V": -1.46, "largest_force_left_eV_per_angstrom": 0.33, "dopants": {"Po": {"effective_coordination_number": 4.02, "oxygen_bond_angstrom": 2.093, "share_of_its_oxygens_on_Si": 0.38, "share_of_its_oxygens_on_Hf": 0.4}}, "Si_O_Si_bridges": 38, "oxygens_on_one_Si": 20, "O_O_bonds": 0}, "structure_from_the_learned_potentials": {"cell_angstrom": [10.5, 10.5, 31.0], "elements": "O O O Si O Si Si Si Si O O O Si O O Si O O Si O Si O O Si O Si O Si O Si O O O O O Si O O Si O Si O O O O O O Si O O O O O O O Si O Si Si Si Si O Si O O O O O Si O O O O Hf O Hf Hf O O O O O O O O O Hf Hf O O O Hf O Hf O O O O Hf O Hf O O O Hf O Hf Hf O O O O Hf Hf Hf O Hf Hf O Hf O O O Hf Hf Hf O O O Hf O Hf O O O O O O O O Hf O O O O O O Po O O Po Po O O Po Po Po O O O O O O Po O O O O O Po Po Po O Po Po O O O O O", "tags": "101001111001011111000011000010001111110101010010000100011110101101010100221221221222211121211122222122112111212212211112111122121221112121111222111111111111111111111111111111111111", "positions_angstrom": [[4.04, 10.031, 12.261], [8.64, 5.703, 7.461], [2.242, 9.799, 9.094], [5.654, 4.928, 6.652], [6.681, 10.021, 8.761], [5.324, 0.317, 8.472], [1.392, 4.726, 9.15], [1.576, 6.634, 11.346], [4.528, 0.865, 11.501], [6.353, 4.644, 8.098], [8.553, 8.902, 7.343], [8.181, 3.605, 12.693], [1.719, 0.686, 8.442], [7.171, 5.653, 14.136], [2.175, 5.409, 10.419], [10.191, 9.03, 10.928], [4.423, 9.706, 7.706], [9.468, 9.748, 19.891], [2.967, 1.622, 5.873], [2.766, 3.223, 5.562], [8.082, 9.222, 8.84], [2.188, 3.916, 7.931], [7.878, 7.737, 9.65], [8.432, 5.164, 13.22], [8.873, 7.211, 5.314], [7.969, 4.474, 8.308], [9.904, 9.843, 5.302], [2.728, 4.519, 6.516], [7.089, 5.294, 18.258], [0.227, 0.651, 5.843], [0.451, 7.987, 6.684], [4.494, 1.259, 5.38], [2.049, 1.151, 13.846], [9.44, 9.716, 9.629], [0.171, 3.853, 9.738], [3.442, 8.787, 8.644], [3.38, 2.003, 11.73], [7.903, 9.969, 14.396], [8.563, 2.838, 5.92], [8.13, 4.934, 9.853], [8.208, 5.837, 5.89], [4.665, 0.79, 9.87], [2.876, 1.287, 7.467], [8.983, 1.947, 10.596], [8.455, 3.114, 7.534], [5.592, 3.574, 5.786], [0.879, 6.054, 12.654], [9.53, 8.482, 6.13], [0.432, 0.506, 7.459], [6.58, 5.996, 5.843], [1.726, 0.815, 5.181], [2.786, 7.631, 11.796], [4.114, 5.325, 6.777], [0.811, 6.047, 8.47], [7.326, 1.817, 5.505], [3.41, 5.61, 16.79], [5.455, 3.893, 12.295], [3.002, 8.503, 16.929], [7.672, 6.407, 10.569], [1.43, 6.865, 7.218], [2.108, 2.31, 12.672], [1.761, 5.754, 6.067], [0.022, 2.398, 10.464], [6.063, 1.242, 12.014], [8.563, 4.352, 5.235], [4.101, 3.245, 19.92], [5.712, 1.647, 7.619], [4.417, 8.209, 9.782], [5.797, 2.002, 6.048], [8.529, 6.202, 11.954], [2.737, 7.598, 7.848], [9.898, 2.016, 5.539], [8.047, 3.152, 24.006], [9.521, 10.151, 25.39], [0.608, 1.316, 18.576], [9.523, 3.151, 25.39], [1.684, 8.401, 24.287], [5.387, 1.435, 18.379], [0.317, 4.899, 25.758], [2.797, 6.651, 24.002], [9.676, 1.525, 20.928], [5.518, 6.653, 23.809], [8.376, 1.403, 25.819], [3.125, 4.901, 25.817], [8.045, 6.654, 24.006], [9.448, 2.041, 16.688], [5.384, 3.103, 21.637], [2.774, 4.874, 20.243], [0.316, 8.402, 25.761], [9.404, 4.525, 21.508], [5.517, 10.152, 23.809], [5.318, 10.28, 21.661], [7.052, 3.033, 16.695], [2.719, 8.514, 20.239], [0.27, 3.151, 23.802], [5.565, 1.401, 25.765], [2.799, 3.152, 24.002], [8.376, 8.404, 25.819], [4.271, 3.15, 25.392], [6.544, 1.435, 22.201], [6.934, 1.403, 24.294], [3.124, 1.402, 25.816], [4.078, 1.406, 21.549], [6.613, 3.316, 19.942], [6.936, 4.902, 24.292], [1.717, 10.303, 20.392], [7.981, 8.422, 20.509], [2.825, 1.468, 19.78], [0.268, 10.15, 23.803], [6.688, 8.427, 22.17], [0.268, 6.652, 23.804], [8.377, 4.904, 25.818], [5.767, 6.843, 18.375], [6.932, 8.403, 24.296], [1.686, 4.9, 24.287], [1.3, 1.388, 22.288], [5.235, 6.742, 21.73], [5.702, 10.027, 18.349], [9.634, 10.016, 17.223], [4.268, 10.151, 25.393], [4.146, 8.476, 21.804], [1.657, 6.656, 20.106], [4.18, 4.991, 21.727], [7.917, 4.937, 20.245], [1.685, 1.402, 24.286], [9.521, 6.652, 25.39], [5.022, 5.891, 16.752], [5.565, 4.901, 25.763], [4.132, 10.059, 19.751], [4.268, 6.65, 25.393], [5.52, 3.151, 23.808], [0.15, 10.231, 21.63], [1.436, 8.41, 22.039], [9.374, 8.51, 21.984], [3.123, 8.401, 25.815], [2.967, 5.025, 18.202], [0.316, 1.402, 25.758], [3.25, 4.6, 15.54], [0.762, 3.71, 16.148], [6.728, 4.833, 22.096], [0.292, 3.085, 21.687], [2.796, 10.152, 24.003], [8.045, 10.152, 24.006], [5.564, 8.401, 25.768], [7.117, 8.325, 18.315], [2.703, 9.586, 15.734], [0.128, 9.779, 14.437], [9.298, 0.18, 13.145], [4.236, 6.874, 19.756], [1.147, 1.555, 9.647], [1.18, 1.701, 16.611], [4.851, 7.756, 11.76], [2.658, 7.002, 16.347], [1.517, 4.843, 22.109], [5.286, 4.74, 14.146], [6.962, 2.948, 11.213], [8.205, 9.062, 16.256], [0.658, 2.42, 11.971], [6.876, 10.432, 16.762], [2.215, 8.745, 18.277], [0.458, 7.632, 10.639], [4.623, 8.521, 17.366], [0.68, 10.053, 11.763], [5.549, 3.399, 18.106], [4.394, 6.337, 13.388], [2.877, 1.872, 17.771], [9.082, 6.719, 19.952], [9.136, 3.7, 18.894], [9.634, 4.965, 14.286], [9.099, 1.035, 18.839], [1.292, 5.109, 14.507], [8.865, 4.001, 16.903], [6.663, 6.696, 20.307], [2.083, 9.604, 13.682], [0.093, 6.676, 21.542], [8.952, 8.984, 12.042], [1.634, 3.157, 20.187], [6.691, 10.047, 20.137], [6.095, 6.272, 10.899], [2.322, 3.727, 13.398]]}, "structure_after_r2SCAN": {"cell_angstrom": [10.5, 10.5, 31.0], "elements": "O O O Si O Si Si Si Si O O O Si O O Si O O Si O Si O O Si O Si O Si O Si O O O O O Si O O Si O Si O O O O O O Si O O O O O O O Si O Si Si Si Si O Si O O O O O Si O O O O Hf O Hf Hf O O O O O O O O O Hf Hf O O O Hf O Hf O O O O Hf O Hf O O O Hf O Hf Hf O O O O Hf Hf Hf O Hf Hf O Hf O O O Hf Hf Hf O O O Hf O Hf O O O O O O O O Hf O O O O O O Po O O Po Po O O Po Po Po O O O O O O Po O O O O O Po Po Po O Po Po O O O O O", "tags": "101001111001011111000011000010001111110101010010000100011110101101010100221221221222211121211122222122112111212212211112111122121221112121111222111111111111111111111111111111111111", "positions_angstrom": [[4.047, 10.084, 12.262], [8.64, 5.703, 7.461], [2.264, 9.805, 9.087], [5.654, 4.928, 6.652], [6.681, 10.021, 8.761], [5.328, 0.317, 8.466], [1.364, 4.715, 9.138], [1.559, 6.671, 11.341], [4.53, 0.912, 11.494], [6.353, 4.644, 8.098], [8.553, 8.902, 7.343], [8.115, 3.678, 12.766], [1.719, 0.686, 8.442], [7.104, 5.83, 14.09], [2.088, 5.374, 10.455], [10.166, 9.065, 10.961], [4.425, 9.726, 7.672], [9.173, 10.385, 19.958], [2.967, 1.622, 5.873], [2.766, 3.223, 5.562], [8.082, 9.222, 8.84], [2.188, 3.916, 7.931], [7.852, 7.746, 9.648], [8.383, 5.257, 13.247], [8.873, 7.211, 5.314], [7.969, 4.474, 8.308], [9.904, 9.843, 5.302], [2.728, 4.519, 6.516], [6.782, 5.862, 18.38], [0.227, 0.651, 5.843], [0.451, 7.987, 6.684], [4.494, 1.259, 5.38], [1.996, 1.271, 13.768], [9.417, 9.73, 9.647], [0.107, 3.834, 9.625], [3.459, 8.795, 8.612], [3.403, 2.078, 11.69], [7.799, 10.241, 14.397], [8.563, 2.838, 5.92], [8.102, 4.946, 9.854], [8.208, 5.837, 5.89], [4.676, 0.796, 9.866], [2.876, 1.287, 7.467], [8.964, 1.999, 10.676], [8.455, 3.114, 7.534], [5.592, 3.574, 5.786], [0.956, 6.198, 12.73], [9.53, 8.482, 6.13], [0.432, 0.506, 7.459], [6.58, 5.996, 5.843], [1.726, 0.815, 5.181], [2.804, 7.683, 11.635], [4.114, 5.325, 6.777], [0.811, 6.047, 8.47], [7.326, 1.817, 5.505], [3.274, 6.149, 16.781], [5.404, 3.958, 12.421], [2.807, 8.998, 16.952], [7.652, 6.421, 10.567], [1.43, 6.865, 7.218], [2.146, 2.45, 12.636], [1.761, 5.754, 6.067], [0.0, 2.426, 10.45], [6.061, 1.322, 12.0], [8.563, 4.352, 5.235], [3.843, 3.804, 19.919], [5.712, 1.647, 7.619], [4.482, 8.223, 9.71], [5.797, 2.002, 6.048], [8.539, 6.231, 11.936], [2.737, 7.598, 7.848], [9.898, 2.016, 5.539], [7.767, 3.767, 24.047], [9.241, 10.766, 25.432], [0.21, 2.012, 18.717], [9.242, 3.766, 25.432], [1.403, 9.016, 24.329], [5.389, 2.058, 18.267], [0.036, 5.514, 25.799], [2.516, 7.266, 24.044], [9.341, 2.165, 21.026], [5.237, 7.268, 23.85], [8.095, 2.017, 25.86], [2.844, 5.516, 25.858], [7.765, 7.269, 24.048], [9.098, 2.58, 16.716], [5.103, 3.683, 21.699], [2.517, 5.488, 20.249], [0.036, 9.017, 25.802], [9.154, 5.136, 21.536], [5.236, 10.766, 23.851], [5.066, 10.871, 21.703], [6.713, 3.88, 16.538], [2.445, 9.084, 20.252], [-0.01, 3.765, 23.844], [5.285, 2.016, 25.807], [2.519, 3.766, 24.044], [8.096, 9.018, 25.861], [3.99, 3.765, 25.434], [6.266, 2.039, 22.228], [6.654, 2.017, 24.336], [2.843, 2.017, 25.857], [3.8, 1.998, 21.615], [6.339, 3.901, 20.026], [6.655, 5.517, 24.334], [1.404, 10.84, 20.374], [7.729, 9.022, 20.576], [2.469, 2.033, 19.952], [-0.013, 10.765, 23.845], [6.392, 9.057, 22.206], [-0.012, 7.267, 23.845], [8.097, 5.519, 25.859], [5.525, 7.445, 18.448], [6.652, 9.018, 24.337], [1.406, 5.514, 24.329], [1.068, 1.987, 22.264], [4.946, 7.352, 21.792], [5.448, 10.644, 18.381], [9.41, 10.629, 17.276], [3.987, 10.766, 25.435], [3.853, 9.074, 21.82], [1.401, 7.242, 20.147], [3.907, 5.588, 21.733], [7.627, 5.553, 20.335], [1.404, 2.017, 24.328], [9.241, 7.267, 25.432], [4.862, 6.468, 16.805], [5.285, 5.516, 25.804], [3.89, 10.68, 19.779], [3.988, 7.265, 25.434], [5.24, 3.765, 23.85], [-0.13, 10.796, 21.684], [1.156, 9.027, 22.065], [9.095, 9.112, 22.055], [2.843, 9.016, 25.856], [2.775, 5.566, 18.182], [0.036, 2.017, 25.8], [3.196, 5.077, 15.572], [0.836, 3.764, 16.095], [6.454, 5.444, 22.141], [0.033, 3.708, 21.75], [2.515, 10.766, 24.044], [7.764, 10.767, 24.048], [5.284, 9.016, 25.809], [6.875, 8.921, 18.395], [2.548, 10.028, 15.708], [0.055, 9.925, 14.426], [9.218, 0.267, 13.116], [3.965, 7.45, 19.782], [1.121, 1.536, 9.658], [0.86, 1.829, 16.802], [4.821, 7.838, 11.704], [2.476, 7.505, 16.32], [1.24, 5.461, 22.154], [5.252, 4.942, 14.208], [6.878, 3.079, 11.306], [8.017, 9.575, 16.38], [0.709, 2.615, 11.917], [6.634, 10.911, 16.718], [1.952, 9.278, 18.253], [0.408, 7.656, 10.657], [4.401, 9.072, 17.419], [0.654, 10.099, 11.767], [5.282, 4.018, 18.205], [4.398, 6.531, 13.386], [2.579, 2.051, 17.921], [8.806, 7.315, 20.018], [8.741, 4.184, 18.928], [9.561, 5.078, 14.319], [8.74, 1.713, 19.031], [1.257, 5.128, 14.55], [8.602, 4.481, 16.917], [6.378, 7.313, 20.386], [1.996, 9.779, 13.695], [-0.173, 7.256, 21.612], [8.906, 9.045, 12.069], [1.352, 3.798, 20.216], [6.444, 10.676, 20.162], [6.09, 6.289, 10.945], [2.422, 3.817, 13.448]]}, "run_times": ["melt and quench of 2 cells with the learned potential PET-MAD, 64 runs (180 atoms): 2,282 to 5,614 s each on 4 vCPUs (AMD EPYC, Intel Xeon).", "r²SCAN relaxation, 125 runs (180 atoms): 620 to 2,383 s each on 16 vCPUs (AMD EPYC, Intel Xeon).", "HSE06 single point, 4 runs (180 atoms): 995 to 1,113 s each on 16 vCPUs (AMD EPYC)."]}